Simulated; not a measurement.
{"material": "amorphous Al₀.₉Hf₀.₁O₁.₅₅ on 4H-SiC", "family": "amorphous insulators on GaN and silicon carbide", "design": {"channel": "4H-SiC", "host": "Al", "guest": "Hf", "share": 0.1, "nitrogen": 0}, "what": "one periodic stack of amorphous Al₀.₉Hf₀.₁O₁.₅₅ and 4H-SiC(0001), with two interfaces", "formula": "Al40Hf4C120H24O80Si120", "method": "Quenched from the melt with the learned potential PET-MAD, and partly relaxed in r²SCAN with the channel's inner planes held. The barriers use this stack's line-up, HSE06 edges for the channel, and dielectric-dependent PBE0 edges for the vibrating glass. The channel is two mirrored halves, whose backs are capped with hydrogen and face each other across a gap.", "check_against_measurements": {"summary": "Barriers for holes were compared with 18 photoemission values from three groups, mostly of simple oxides on GaN. A change of insulator within one group's values was 0.63 eV off, against 1.03 eV for predicting no change, but among the metal oxides alone it was hardly better than predicting no change. Barriers for electrons failed the same check (1.6 eV off, no better than no change), and oxynitrides, the interface's own dipole and the other properties are unchecked.", "properties": {"barrier for holes": {"bar": "missed, with an error in a change of 0.63 eV, where 0.5 was allowed and predicting no change gives 1.03", "least_change_taken_as_resolved": "0.65 eV"}}, "failed": {"barrier for electrons": "an error in a change of 1.63 eV, against a bar of 0.50 and 1.60 for predicting no change"}}, "caveats": ["The hybrid's gaps of these glasses can miss those of real films by about 2 eV either way. Silica's is 9.9 eV against a measured 8.9 (Afanas'ev and Stesmans, 2000), and MgO's barriers on GaN are 2.3 eV for holes and 0.1 for electrons, against a measured 1.2 and 2.8 (Supardan and colleagues, 2019)."], "caution": "Some of these results are doubtful; see the notes after them.", "against_photoemission": "This very pair wasn't compared. In the check's Al₂O₃ on 4H-SiC, the insulator's conduction edge over the channel's valence edge is 0.82 eV below one group's measured value, and the barrier for holes is 0.71 eV above one group's measured value. This design may miss by another amount.", "quench_ps": 13.8, "barriers_ev": {"electrons": 0.846, "holes": 3.123}, "r2scan_gap_at_one_k_point_ev": 3.12, "largest_force_left_ev_angstrom": 0.061, "structure_from_learned_potential": {"lattice_angstrom": [[9.228, 5.328, 0.0], [-9.228, 5.328, 0.0], [0.0, 0.0, 44.01]], "sites_fractional": [["Si", 0.0041, 0.5053, 0.6219], ["Si", 0.1704, 0.837, 0.6226], ["Si", 0.0016, 0.0075, 0.6229], ["Si", 0.1685, 0.3394, 0.6237], ["Si", 0.3361, 0.6724, 0.6216], ["Si", 0.3402, 0.1729, 0.6236], ["Si", 0.5096, 0.5081, 0.6235], ["Si", 0.6656, 0.8348, 0.6237], ["Si", 0.4994, 0.0037, 0.623], ["Si", 0.6697, 0.3404, 0.6219], ["Si", 0.8381, 0.6726, 0.6223], ["Si", 0.8356, 0.1739, 0.6242], ["C", 0.1687, 0.6699, 0.6077], ["C", 0.3343, 0.0038, 0.6083], ["C", 0.1711, 0.1734, 0.6097], ["C", 0.3378, 0.5042, 0.6098], ["C", 0.5012, 0.8383, 0.6083], ["C", 0.5041, 0.3399, 0.6083], ["C", 0.672, 0.6725, 0.608], ["C", 0.8327, 0.005, 0.6096], ["C", 0.6682, 0.1709, 0.6096], ["C", 0.8373, 0.5046, 0.6081], ["C", 0.0041, 0.84, 0.6092], ["C", 0.0019, 0.3373, 0.6086], ["Si", 0.1669, 0.6671, 0.5651], ["Si", 0.3332, 0.0005, 0.5656], ["Si", 0.1676, 0.168, 0.5661], ["Si", 0.3342, 0.5004, 0.566], ["Si", 0.5001, 0.8343, 0.5655], ["Si", 0.5007, 0.3346, 0.5655], ["Si", 0.6676, 0.6676, 0.5655], ["Si", 0.8328, 0.0008, 0.5661], ["Si", 0.6668, 0.167, 0.5659], ["Si", 0.8338, 0.5006, 0.5653], ["Si", 0.0007, 0.8347, 0.5658], ["Si", 0.0001, 0.3336, 0.5656], ["C", 0.1667, 0.5, 0.5513], ["C", 0.3333, 0.8333, 0.5513], ["C", 0.1667, 1.0, 0.5513], ["C", 0.3333, 0.3333, 0.5513], ["C", 0.5, 0.6667, 0.5513], ["C", 0.5, 0.1667, 0.5513], ["C", 0.6667, 0.5, 0.5513], ["C", 0.8333, 0.8333, 0.5513], ["C", 0.6667, 1.0, 0.5513], ["C", 0.8333, 0.3333, 0.5513], ["C", 0.0, 0.6667, 0.5513], ["C", 0.0, 0.1667, 0.5513], ["Si", 0.1667, 0.5, 0.5083], ["Si", 0.3333, 0.8333, 0.5083], ["Si", 0.1667, 1.0, 0.5083], ["Si", 0.3333, 0.3333, 0.5083], ["Si", 0.5, 0.6667, 0.5083], ["Si", 0.5, 0.1667, 0.5083], ["Si", 0.6667, 0.5, 0.5083], ["Si", 0.8333, 0.8333, 0.5083], ["Si", 0.6667, 1.0, 0.5083], ["Si", 0.8333, 0.3333, 0.5083], ["Si", 0.0, 0.6667, 0.5083], ["Si", 0.0, 0.1667, 0.5083], ["C", 0.1667, 0.6667, 0.4939], ["C", 0.3333, 0.0, 0.4939], ["C", 0.1667, 0.1667, 0.4939], ["C", 0.3333, 0.5, 0.4939], ["C", 0.5, 0.8333, 0.4939], ["C", 0.5, 0.3333, 0.4939], ["C", 0.6667, 0.6667, 0.4939], ["C", 0.8333, 0.0, 0.4939], ["C", 0.6667, 0.1667, 0.4939], ["C", 0.8333, 0.5, 0.4939], ["C", 0.0, 0.8333, 0.4939], ["C", 0.0, 0.3333, 0.4939], ["Si", 0.1667, 0.6667, 0.451], ["Si", 0.3333, 0.0, 0.451], ["Si", 0.1667, 0.1667, 0.451], ["Si", 0.3333, 0.5, 0.451], ["Si", 0.5, 0.8333, 0.451], ["Si", 0.5, 0.3333, 0.451], ["Si", 0.6667, 0.6667, 0.451], ["Si", 0.8333, 0.0, 0.451], ["Si", 0.6667, 0.1667, 0.451], ["Si", 0.8333, 0.5, 0.451], ["Si", 0.0, 0.8333, 0.451], ["Si", 0.0, 0.3333, 0.451], ["C", 1.0, 0.5, 0.4369], ["C", 0.1667, 0.8333, 0.4369], ["C", 0.0, 0.0, 0.4369], ["C", 0.1667, 0.3333, 0.4369], ["C", 0.3333, 0.6667, 0.4369], ["C", 0.3333, 0.1667, 0.4369], ["C", 0.5, 0.5, 0.4369], ["C", 0.6667, 0.8333, 0.4369], ["C", 0.5, 1.0, 0.4369], ["C", 0.6667, 0.3333, 0.4369], ["C", 0.8333, 0.6667, 0.4369], ["C", 0.8333, 0.1667, 0.4369], ["Si", 1.0, 0.5, 0.3938], ["Si", 0.1667, 0.8333, 0.3938], ["Si", 0.0, 0.0, 0.3938], ["Si", 0.1667, 0.3333, 0.3938], ["Si", 0.3333, 0.6667, 0.3938], ["Si", 0.3333, 0.1667, 0.3938], ["Si", 0.5, 0.5, 0.3938], ["Si", 0.6667, 0.8333, 0.3938], ["Si", 0.5, 1.0, 0.3938], ["Si", 0.6667, 0.3333, 0.3938], ["Si", 0.8333, 0.6667, 0.3938], ["Si", 0.8333, 0.1667, 0.3938], ["C", 0.1667, 0.6667, 0.3795], ["C", 0.3333, 0.0, 0.3795], ["C", 0.1667, 0.1667, 0.3795], ["C", 0.3333, 0.5, 0.3795], ["C", 0.5, 0.8333, 0.3795], ["C", 0.5, 0.3333, 0.3795], ["C", 0.6667, 0.6667, 0.3795], ["C", 0.8333, 0.0, 0.3795], ["C", 0.6667, 0.1667, 0.3795], ["C", 0.8333, 0.5, 0.3795], ["C", 0.0, 0.8333, 0.3795], ["C", 0.0, 0.3333, 0.3795], ["H", 0.1667, 0.6667, 0.3552], ["H", 0.3333, 0.0, 0.3552], ["H", 0.1667, 0.1667, 0.3552], ["H", 0.3333, 0.5, 0.3552], ["H", 0.5, 0.8333, 0.3552], ["H", 0.5, 0.3333, 0.3552], ["H", 0.6667, 0.6667, 0.3552], ["H", 0.8333, 0.0, 0.3552], ["H", 0.6667, 0.1667, 0.3552], ["H", 0.8333, 0.5, 0.3552], ["H", 0.0, 0.8333, 0.3552], ["H", 0.0, 0.3333, 0.3552], ["Si", 0.9929, 0.4993, 0.9988], ["Si", 0.1647, 0.8345, 0.9985], ["Si", 0.9989, 0.0006, 0.001], ["Si", 0.1643, 0.3351, 0.9997], ["Si", 0.3296, 0.6608, 0.9968], ["Si", 0.3332, 0.1672, 0.0013], ["Si", 0.4944, 0.4966, 0.001], ["Si", 0.6632, 0.8268, 0.999], ["Si", 0.5003, 1.0, 0.999], ["Si", 0.6639, 0.3324, 0.001], ["Si", 0.8248, 0.661, 0.0002], ["Si", 0.8299, 0.1653, 0.0009], ["C", 0.1647, 0.6663, 0.012], ["C", 0.3325, 0.9995, 0.0139], ["C", 0.1657, 0.1678, 0.0145], ["C", 0.3292, 0.4981, 0.0142], ["C", 0.4965, 0.8303, 0.0124], ["C", 0.498, 0.3318, 0.0149], ["C", 0.6615, 0.6625, 0.0151], ["C", 0.8307, 0.9981, 0.0138], ["C", 0.6653, 0.1665, 0.0144], ["C", 0.8289, 0.4984, 0.0151], ["C", 0.9954, 0.831, 0.0133], ["C", 0.9975, 0.3331, 0.0138], ["Si", 0.1667, 0.6668, 0.056], ["Si", 0.3333, 0.9995, 0.057], ["Si", 0.1666, 0.1672, 0.0575], ["Si", 0.3324, 0.5, 0.0571], ["Si", 0.4988, 0.8323, 0.0561], ["Si", 0.4999, 0.3332, 0.0577], ["Si", 0.6658, 0.666, 0.0575], ["Si", 0.8327, 0.9994, 0.0571], ["Si", 0.6666, 0.1668, 0.0574], ["Si", 0.8326, 0.4998, 0.0574], ["Si", 0.9991, 0.8327, 0.0569], ["Si", 0.9998, 0.3337, 0.057], ["C", 0.1667, 0.5, 0.0714], ["C", 0.3333, 0.8333, 0.0714], ["C", 0.1667, 1.0, 0.0714], ["C", 0.3333, 0.3333, 0.0714], ["C", 0.5, 0.6667, 0.0714], ["C", 0.5, 0.1667, 0.0714], ["C", 0.6667, 0.5, 0.0714], ["C", 0.8333, 0.8333, 0.0714], ["C", 0.6667, 1.0, 0.0714], ["C", 0.8333, 0.3333, 0.0714], ["C", 0.0, 0.6667, 0.0714], ["C", 0.0, 0.1667, 0.0714], ["Si", 0.1667, 0.5, 0.1144], ["Si", 0.3333, 0.8333, 0.1144], ["Si", 0.1667, 1.0, 0.1144], ["Si", 0.3333, 0.3333, 0.1144], ["Si", 0.5, 0.6667, 0.1144], ["Si", 0.5, 0.1667, 0.1144], ["Si", 0.6667, 0.5, 0.1144], ["Si", 0.8333, 0.8333, 0.1144], ["Si", 0.6667, 1.0, 0.1144], ["Si", 0.8333, 0.3333, 0.1144], ["Si", 0.0, 0.6667, 0.1144], ["Si", 0.0, 0.1667, 0.1144], ["C", 0.1667, 0.6667, 0.1288], ["C", 0.3333, 0.0, 0.1288], ["C", 0.1667, 0.1667, 0.1288], ["C", 0.3333, 0.5, 0.1288], ["C", 0.5, 0.8333, 0.1288], ["C", 0.5, 0.3333, 0.1288], ["C", 0.6667, 0.6667, 0.1288], ["C", 0.8333, 0.0, 0.1288], ["C", 0.6667, 0.1667, 0.1288], ["C", 0.8333, 0.5, 0.1288], ["C", 0.0, 0.8333, 0.1288], ["C", 0.0, 0.3333, 0.1288], ["Si", 0.1667, 0.6667, 0.1716], ["Si", 0.3333, 0.0, 0.1716], ["Si", 0.1667, 0.1667, 0.1716], ["Si", 0.3333, 0.5, 0.1716], ["Si", 0.5, 0.8333, 0.1716], ["Si", 0.5, 0.3333, 0.1716], ["Si", 0.6667, 0.6667, 0.1716], ["Si", 0.8333, 0.0, 0.1716], ["Si", 0.6667, 0.1667, 0.1716], ["Si", 0.8333, 0.5, 0.1716], ["Si", 0.0, 0.8333, 0.1716], ["Si", 0.0, 0.3333, 0.1716], ["C", 1.0, 0.5, 0.1858], ["C", 0.1667, 0.8333, 0.1858], ["C", 0.0, 0.0, 0.1858], ["C", 0.1667, 0.3333, 0.1858], ["C", 0.3333, 0.6667, 0.1858], ["C", 0.3333, 0.1667, 0.1858], ["C", 0.5, 0.5, 0.1858], ["C", 0.6667, 0.8333, 0.1858], ["C", 0.5, 1.0, 0.1858], ["C", 0.6667, 0.3333, 0.1858], ["C", 0.8333, 0.6667, 0.1858], ["C", 0.8333, 0.1667, 0.1858], ["Si", 1.0, 0.5, 0.2288], ["Si", 0.1667, 0.8333, 0.2288], ["Si", 0.0, 0.0, 0.2288], ["Si", 0.1667, 0.3333, 0.2288], ["Si", 0.3333, 0.6667, 0.2288], ["Si", 0.3333, 0.1667, 0.2288], ["Si", 0.5, 0.5, 0.2288], ["Si", 0.6667, 0.8333, 0.2288], ["Si", 0.5, 1.0, 0.2288], ["Si", 0.6667, 0.3333, 0.2288], ["Si", 0.8333, 0.6667, 0.2288], ["Si", 0.8333, 0.1667, 0.2288], ["C", 0.1667, 0.6667, 0.2432], ["C", 0.3333, 0.0, 0.2432], ["C", 0.1667, 0.1667, 0.2432], ["C", 0.3333, 0.5, 0.2432], ["C", 0.5, 0.8333, 0.2432], ["C", 0.5, 0.3333, 0.2432], ["C", 0.6667, 0.6667, 0.2432], ["C", 0.8333, 0.0, 0.2432], ["C", 0.6667, 0.1667, 0.2432], ["C", 0.8333, 0.5, 0.2432], ["C", 0.0, 0.8333, 0.2432], ["C", 0.0, 0.3333, 0.2432], ["H", 0.1667, 0.6667, 0.2675], ["H", 0.3333, 0.0, 0.2675], ["H", 0.1667, 0.1667, 0.2675], ["H", 0.3333, 0.5, 0.2675], ["H", 0.5, 0.8333, 0.2675], ["H", 0.5, 0.3333, 0.2675], ["H", 0.6667, 0.6667, 0.2675], ["H", 0.8333, 0.0, 0.2675], ["H", 0.6667, 0.1667, 0.2675], ["H", 0.8333, 0.5, 0.2675], ["H", 0.0, 0.8333, 0.2675], ["H", 0.0, 0.3333, 0.2675], ["O", 0.1717, 0.8178, 0.66], ["Al", 0.5287, 0.6848, 0.6869], ["O", 0.3887, 0.779, 0.8721], ["O", 0.914, 0.9859, 0.7909], ["O", 0.8342, 0.1603, 0.9626], ["Hf", 0.2423, 0.5745, 0.8548], ["Al", 0.1894, 0.5175, 0.6836], ["O", 0.1987, 0.1961, 0.8563], ["O", 0.4013, 0.5155, 0.8611], ["O", 0.0219, 0.0278, 0.9628], ["Al", 0.1775, 0.2043, 0.8958], ["Al", 0.6717, 0.6749, 0.9391], ["Hf", 0.6606, 0.1431, 0.9298], ["O", 0.6624, 0.5115, 0.7719], ["O", 0.3668, 0.8528, 0.7573], ["Al", 0.3701, 0.9061, 0.8456], ["Al", 0.9987, 0.4173, 0.7487], ["O", 0.4853, 0.0041, 0.6603], ["Al", 0.311, 0.5086, 0.932], ["O", 0.5999, 0.7682, 0.7597], ["Al", 0.1767, 0.0126, 0.9454], ["O", 0.6643, 0.2143, 0.7061], ["O", 0.1763, 0.4986, 0.9021], ["O", 0.3303, 0.6743, 0.6595], ["O", 0.2287, 0.733, 0.8284], ["O", 0.0101, 0.5107, 0.6605], ["O", 0.1544, 0.3499, 0.6614], ["O", 0.0252, 0.8382, 0.7068], ["O", 0.6846, 0.0628, 0.7563], ["O", 0.3331, 0.3565, 0.7558], ["Al", 0.8579, 0.5591, 0.7687], ["O", 0.3233, 0.6329, 0.9603], ["O", 0.365, 0.1825, 0.6598], ["O", 0.9895, 0.1452, 0.9078], ["O", 0.1512, 0.3295, 0.9611], ["O", 0.8301, 0.3336, 0.9146], ["O", 0.0214, 0.7833, 0.8653], ["Al", 0.5291, 0.5006, 0.8871], ["O", 0.1913, 0.9873, 0.7591], ["Al", 0.4831, 0.3289, 0.9399], ["Al", 0.0438, 0.6943, 0.8332], ["O", 0.8865, 0.5908, 0.8095], ["O", 0.2315, 0.4235, 0.817], ["O", 0.0331, 0.6126, 0.7558], ["Al", 0.8711, 0.6977, 0.889], ["O", 0.5231, 0.0219, 0.9626], ["Al", 0.1876, 0.0062, 0.7168], ["O", 0.7538, 0.0625, 0.8161], ["O", 0.1874, 0.6797, 0.7044], ["O", 0.3488, 0.5172, 0.7018], ["Al", 0.6631, 0.2135, 0.7455], ["Al", 0.6949, 0.6997, 0.7761], ["O", 0.2003, 0.522, 0.7556], ["Al", 0.1109, 0.9759, 0.8532], ["Al", 0.3628, 0.0035, 0.7748], ["Al", 0.5446, 0.8778, 0.7441], ["O", 0.0308, 0.5267, 0.8586], ["O", 0.9395, 0.9754, 0.8567], ["Al", 0.0232, 0.91, 0.7813], ["O", 0.4896, 0.336, 0.8635], ["Al", 0.6773, 0.5156, 0.6859], ["O", 0.6821, 0.8654, 0.8635], ["O", 0.5367, 0.5268, 0.6605], ["Al", 0.495, 0.1782, 0.6854], ["Al", 0.3472, 0.3566, 0.7135], ["O", 0.687, 0.3062, 0.8229], ["Al", 0.0071, 0.6805, 0.6835], ["Al", 0.7895, 0.9069, 0.8296], ["Al", 0.2044, 0.3886, 0.7778], ["Al", 0.8363, 0.9638, 0.8912], ["Al", 0.9929, 0.1711, 0.9471], ["O", 0.5109, 0.6488, 0.9122], ["O", 0.6564, 0.3338, 0.9625], ["O", 0.6713, 0.8075, 0.9631], ["Hf", 0.6721, 0.4794, 0.8275], ["O", 0.6315, 0.4917, 0.9203], ["O", 0.6791, 0.9809, 0.9108], ["O", 0.3495, 0.0098, 0.7061], ["O", 0.0056, 0.2699, 0.7701], ["Hf", 0.9929, 0.1547, 0.6905], ["O", 0.801, 0.6371, 0.9629], ["Al", 0.6316, 0.1243, 0.8265], ["O", 0.5512, 0.0719, 0.8629], ["O", 0.7125, 0.5871, 0.8669], ["O", 0.8149, 0.3707, 0.7591], ["O", 0.9975, 0.3616, 0.7091], ["O", 0.8484, 0.1989, 0.6623], ["O", 0.4851, 0.8187, 0.7067], ["O", 0.1659, 0.8615, 0.9621], ["O", 0.6826, 0.6719, 0.7068], ["O", 0.1747, 0.0482, 0.9079], ["O", 0.9632, 0.4922, 0.9629], ["O", 0.2947, 0.0109, 0.8595], ["Al", 0.4846, 0.3493, 0.7702], ["O", 0.646, 0.8187, 0.6598], ["Al", 0.3507, 0.851, 0.6842], ["O", 0.4846, 0.482, 0.9637], ["Al", 0.2146, 0.6877, 0.7449], ["O", 0.3335, 0.1732, 0.963], ["O", 0.1874, 0.1763, 0.7093], ["O", 0.4589, 0.3703, 0.8088], ["O", 0.7137, 0.7231, 0.8147], ["O", 0.6754, 0.3482, 0.66], ["Al", 0.8173, 0.49, 0.9416], ["Al", 0.8537, 0.817, 0.7185], ["Al", 0.8462, 0.1003, 0.7799], ["O", 0.8751, 0.7589, 0.7587], ["O", 0.8159, 0.8026, 0.911], ["O", 0.8447, 0.5191, 0.7025], ["O", 0.336, 0.3571, 0.9144], ["O", 0.5041, 0.1935, 0.9146], ["O", 0.4515, 0.0047, 0.8095], ["Al", 0.5493, 0.8137, 0.8911], ["O", 0.8484, 0.6639, 0.6595], ["O", 0.5122, 0.3539, 0.7076], ["Al", 0.8323, 0.3508, 0.6854], ["O", 0.4961, 0.1883, 0.7622], ["Al", 0.9937, 0.482, 0.8985], ["Al", 0.4538, 0.161, 0.8758], ["Al", 0.3387, 0.3545, 0.8385], ["O", 0.094, 0.8873, 0.8148], ["O", 0.9979, 0.0263, 0.6596], ["O", 0.9304, 0.6006, 0.9112], ["O", 0.8828, 0.9948, 0.7193]]}, "structure_after_r2scan": {"lattice_angstrom": [[9.228, 5.328, 0.0], [-9.228, 5.328, 0.0], [0.0, 0.0, 44.01]], "sites_fractional": [["Si", 0.0031, 0.5025, 0.6218], ["Si", 0.1697, 0.8341, 0.6227], ["Si", 0.0009, 0.0048, 0.6228], ["Si", 0.1676, 0.3366, 0.6236], ["Si", 0.3352, 0.6696, 0.6215], ["Si", 0.3396, 0.17, 0.6236], ["Si", 0.5088, 0.5054, 0.6233], ["Si", 0.6648, 0.8319, 0.6238], ["Si", 0.4988, 0.0009, 0.623], ["Si", 0.6689, 0.3375, 0.6218], ["Si", 0.8371, 0.6696, 0.6224], ["Si", 0.8349, 0.1713, 0.624], ["C", 0.168, 0.6675, 0.6077], ["C", 0.3337, 0.0011, 0.6083], ["C", 0.1707, 0.1709, 0.6098], ["C", 0.3372, 0.502, 0.6098], ["C", 0.5008, 0.8359, 0.6084], ["C", 0.5033, 0.3374, 0.6083], ["C", 0.6715, 0.6702, 0.608], ["C", 0.8321, 0.0025, 0.6097], ["C", 0.6675, 0.1685, 0.6095], ["C", 0.8365, 0.5021, 0.6081], ["C", 0.0034, 0.8376, 0.6094], ["C", 0.0014, 0.3351, 0.6085], ["Si", 0.1668, 0.6667, 0.5651], ["Si", 0.333, 0.9998, 0.5656], ["Si", 0.1677, 0.1676, 0.5661], ["Si", 0.3341, 0.4999, 0.566], ["Si", 0.5, 0.8338, 0.5656], ["Si", 0.5006, 0.3342, 0.5656], ["Si", 0.6676, 0.6672, 0.5656], ["Si", 0.8325, 0.0003, 0.5662], ["Si", 0.6667, 0.1666, 0.5659], ["Si", 0.8337, 0.5001, 0.5653], ["Si", 0.0006, 0.8342, 0.5659], ["Si", 0.0, 0.3333, 0.5656], ["C", 0.1667, 0.5, 0.5513], ["C", 0.3333, 0.8333, 0.5513], ["C", 0.1667, 1.0, 0.5513], ["C", 0.3333, 0.3333, 0.5513], ["C", 0.5, 0.6667, 0.5513], ["C", 0.5, 0.1667, 0.5513], ["C", 0.6667, 0.5, 0.5513], ["C", 0.8333, 0.8333, 0.5513], ["C", 0.6667, 1.0, 0.5513], ["C", 0.8333, 0.3333, 0.5513], ["C", 0.0, 0.6667, 0.5513], ["C", 0.0, 0.1667, 0.5513], ["Si", 0.1667, 0.5, 0.5083], ["Si", 0.3333, 0.8333, 0.5083], ["Si", 0.1667, 1.0, 0.5083], ["Si", 0.3333, 0.3333, 0.5083], ["Si", 0.5, 0.6667, 0.5083], ["Si", 0.5, 0.1667, 0.5083], ["Si", 0.6667, 0.5, 0.5083], ["Si", 0.8333, 0.8333, 0.5083], ["Si", 0.6667, 1.0, 0.5083], ["Si", 0.8333, 0.3333, 0.5083], ["Si", 0.0, 0.6667, 0.5083], ["Si", 0.0, 0.1667, 0.5083], ["C", 0.1667, 0.6667, 0.4939], ["C", 0.3333, 0.0, 0.4939], ["C", 0.1667, 0.1667, 0.4939], ["C", 0.3333, 0.5, 0.4939], ["C", 0.5, 0.8333, 0.4939], ["C", 0.5, 0.3333, 0.4939], ["C", 0.6667, 0.6667, 0.4939], ["C", 0.8333, 0.0, 0.4939], ["C", 0.6667, 0.1667, 0.4939], ["C", 0.8333, 0.5, 0.4939], ["C", 0.0, 0.8333, 0.4939], ["C", 0.0, 0.3333, 0.4939], ["Si", 0.1667, 0.6667, 0.451], ["Si", 0.3333, 0.0, 0.451], ["Si", 0.1667, 0.1667, 0.451], ["Si", 0.3333, 0.5, 0.451], ["Si", 0.5, 0.8333, 0.451], ["Si", 0.5, 0.3333, 0.451], ["Si", 0.6667, 0.6667, 0.451], ["Si", 0.8333, 0.0, 0.451], ["Si", 0.6667, 0.1667, 0.451], ["Si", 0.8333, 0.5, 0.451], ["Si", 0.0, 0.8333, 0.451], ["Si", 0.0, 0.3333, 0.451], ["C", 1.0, 0.5, 0.4369], ["C", 0.1667, 0.8333, 0.4369], ["C", 0.0, 0.0, 0.4369], ["C", 0.1667, 0.3333, 0.4369], ["C", 0.3333, 0.6667, 0.4369], ["C", 0.3333, 0.1667, 0.4369], ["C", 0.5, 0.5, 0.4369], ["C", 0.6667, 0.8333, 0.4369], ["C", 0.5, 1.0, 0.4369], ["C", 0.6667, 0.3333, 0.4369], ["C", 0.8333, 0.6667, 0.4369], ["C", 0.8333, 0.1667, 0.4369], ["Si", 1.0, 0.5, 0.3938], ["Si", 0.1667, 0.8333, 0.3938], ["Si", 0.0, 0.0, 0.3938], ["Si", 0.1667, 0.3333, 0.3938], ["Si", 0.3333, 0.6667, 0.3938], ["Si", 0.3333, 0.1667, 0.3938], ["Si", 0.5, 0.5, 0.3938], ["Si", 0.6667, 0.8333, 0.3938], ["Si", 0.5, 1.0, 0.3938], ["Si", 0.6667, 0.3333, 0.3938], ["Si", 0.8333, 0.6667, 0.3938], ["Si", 0.8333, 0.1667, 0.3938], ["C", 0.1667, 0.6667, 0.3795], ["C", 0.3333, 0.0, 0.3795], ["C", 0.1667, 0.1667, 0.3795], ["C", 0.3333, 0.5, 0.3795], ["C", 0.5, 0.8333, 0.3795], ["C", 0.5, 0.3333, 0.3795], ["C", 0.6667, 0.6667, 0.3795], ["C", 0.8333, 0.0, 0.3795], ["C", 0.6667, 0.1667, 0.3795], ["C", 0.8333, 0.5, 0.3795], ["C", 0.0, 0.8333, 0.3795], ["C", 0.0, 0.3333, 0.3795], ["H", 0.1667, 0.6667, 0.3552], ["H", 0.3333, 0.0, 0.3552], ["H", 0.1667, 0.1667, 0.3552], ["H", 0.3333, 0.5, 0.3552], ["H", 0.5, 0.8333, 0.3552], ["H", 0.5, 0.3333, 0.3552], ["H", 0.6667, 0.6667, 0.3552], ["H", 0.8333, 0.0, 0.3552], ["H", 0.6667, 0.1667, 0.3552], ["H", 0.8333, 0.5, 0.3552], ["H", 0.0, 0.8333, 0.3552], ["H", 0.0, 0.3333, 0.3552], ["Si", 0.9932, 0.4974, 0.9988], ["Si", 0.1651, 0.8328, 0.9986], ["Si", 0.9992, 0.9986, 0.0011], ["Si", 0.1643, 0.3327, 0.9997], ["Si", 0.3295, 0.6586, 0.9967], ["Si", 0.3334, 0.1654, 0.0014], ["Si", 0.495, 0.4952, 0.0009], ["Si", 0.6635, 0.8248, 0.9989], ["Si", 0.5006, 0.998, 0.999], ["Si", 0.6643, 0.3306, 0.0011], ["Si", 0.8254, 0.6593, 0.0002], ["Si", 0.8301, 0.1635, 0.0009], ["C", 0.1649, 0.6646, 0.0119], ["C", 0.3332, 0.998, 0.0139], ["C", 0.1661, 0.1661, 0.0145], ["C", 0.3296, 0.4962, 0.0141], ["C", 0.4967, 0.8285, 0.0122], ["C", 0.4984, 0.3306, 0.0147], ["C", 0.662, 0.6611, 0.0151], ["C", 0.8307, 0.9963, 0.0137], ["C", 0.6657, 0.165, 0.0143], ["C", 0.8294, 0.4968, 0.0151], ["C", 0.9956, 0.8293, 0.0133], ["C", 0.9978, 0.3317, 0.0137], ["Si", 0.1668, 0.6665, 0.056], ["Si", 0.3335, 0.9992, 0.0569], ["Si", 0.1667, 0.167, 0.0574], ["Si", 0.3324, 0.4995, 0.057], ["Si", 0.4988, 0.8318, 0.0561], ["Si", 0.4999, 0.3329, 0.0576], ["Si", 0.6656, 0.6655, 0.0574], ["Si", 0.8326, 0.999, 0.057], ["Si", 0.6667, 0.1665, 0.0573], ["Si", 0.8326, 0.4995, 0.0574], ["Si", 0.9989, 0.8322, 0.0568], ["Si", 0.9998, 0.3334, 0.0569], ["C", 0.1667, 0.5, 0.0714], ["C", 0.3333, 0.8333, 0.0714], ["C", 0.1667, 1.0, 0.0714], ["C", 0.3333, 0.3333, 0.0714], ["C", 0.5, 0.6667, 0.0714], ["C", 0.5, 0.1667, 0.0714], ["C", 0.6667, 0.5, 0.0714], ["C", 0.8333, 0.8333, 0.0714], ["C", 0.6667, 1.0, 0.0714], ["C", 0.8333, 0.3333, 0.0714], ["C", 0.0, 0.6667, 0.0714], ["C", 0.0, 0.1667, 0.0714], ["Si", 0.1667, 0.5, 0.1144], ["Si", 0.3333, 0.8333, 0.1144], ["Si", 0.1667, 1.0, 0.1144], ["Si", 0.3333, 0.3333, 0.1144], ["Si", 0.5, 0.6667, 0.1144], ["Si", 0.5, 0.1667, 0.1144], ["Si", 0.6667, 0.5, 0.1144], ["Si", 0.8333, 0.8333, 0.1144], ["Si", 0.6667, 1.0, 0.1144], ["Si", 0.8333, 0.3333, 0.1144], ["Si", 0.0, 0.6667, 0.1144], ["Si", 0.0, 0.1667, 0.1144], ["C", 0.1667, 0.6667, 0.1288], ["C", 0.3333, 0.0, 0.1288], ["C", 0.1667, 0.1667, 0.1288], ["C", 0.3333, 0.5, 0.1288], ["C", 0.5, 0.8333, 0.1288], ["C", 0.5, 0.3333, 0.1288], ["C", 0.6667, 0.6667, 0.1288], ["C", 0.8333, 0.0, 0.1288], ["C", 0.6667, 0.1667, 0.1288], ["C", 0.8333, 0.5, 0.1288], ["C", 0.0, 0.8333, 0.1288], ["C", 0.0, 0.3333, 0.1288], ["Si", 0.1667, 0.6667, 0.1716], ["Si", 0.3333, 0.0, 0.1716], ["Si", 0.1667, 0.1667, 0.1716], ["Si", 0.3333, 0.5, 0.1716], ["Si", 0.5, 0.8333, 0.1716], ["Si", 0.5, 0.3333, 0.1716], ["Si", 0.6667, 0.6667, 0.1716], ["Si", 0.8333, 0.0, 0.1716], ["Si", 0.6667, 0.1667, 0.1716], ["Si", 0.8333, 0.5, 0.1716], ["Si", 0.0, 0.8333, 0.1716], ["Si", 0.0, 0.3333, 0.1716], ["C", 1.0, 0.5, 0.1858], ["C", 0.1667, 0.8333, 0.1858], ["C", 0.0, 0.0, 0.1858], ["C", 0.1667, 0.3333, 0.1858], ["C", 0.3333, 0.6667, 0.1858], ["C", 0.3333, 0.1667, 0.1858], ["C", 0.5, 0.5, 0.1858], ["C", 0.6667, 0.8333, 0.1858], ["C", 0.5, 1.0, 0.1858], ["C", 0.6667, 0.3333, 0.1858], ["C", 0.8333, 0.6667, 0.1858], ["C", 0.8333, 0.1667, 0.1858], ["Si", 1.0, 0.5, 0.2288], ["Si", 0.1667, 0.8333, 0.2288], ["Si", 0.0, 0.0, 0.2288], ["Si", 0.1667, 0.3333, 0.2288], ["Si", 0.3333, 0.6667, 0.2288], ["Si", 0.3333, 0.1667, 0.2288], ["Si", 0.5, 0.5, 0.2288], ["Si", 0.6667, 0.8333, 0.2288], ["Si", 0.5, 1.0, 0.2288], ["Si", 0.6667, 0.3333, 0.2288], ["Si", 0.8333, 0.6667, 0.2288], ["Si", 0.8333, 0.1667, 0.2288], ["C", 0.1667, 0.6667, 0.2432], ["C", 0.3333, 0.0, 0.2432], ["C", 0.1667, 0.1667, 0.2432], ["C", 0.3333, 0.5, 0.2432], ["C", 0.5, 0.8333, 0.2432], ["C", 0.5, 0.3333, 0.2432], ["C", 0.6667, 0.6667, 0.2432], ["C", 0.8333, 0.0, 0.2432], ["C", 0.6667, 0.1667, 0.2432], ["C", 0.8333, 0.5, 0.2432], ["C", 0.0, 0.8333, 0.2432], ["C", 0.0, 0.3333, 0.2432], ["H", 0.1667, 0.6667, 0.2675], ["H", 0.3333, 0.0, 0.2675], ["H", 0.1667, 0.1667, 0.2675], ["H", 0.3333, 0.5, 0.2675], ["H", 0.5, 0.8333, 0.2675], ["H", 0.5, 0.3333, 0.2675], ["H", 0.6667, 0.6667, 0.2675], ["H", 0.8333, 0.0, 0.2675], ["H", 0.6667, 0.1667, 0.2675], ["H", 0.8333, 0.5, 0.2675], ["H", 0.0, 0.8333, 0.2675], ["H", 0.0, 0.3333, 0.2675], ["O", 0.1707, 0.8126, 0.66], ["Al", 0.528, 0.6781, 0.6867], ["O", 0.3891, 0.7715, 0.8715], ["O", 0.9125, 0.9768, 0.7909], ["O", 0.8342, 0.1577, 0.9625], ["Hf", 0.2411, 0.5664, 0.8545], ["Al", 0.1887, 0.512, 0.6835], ["O", 0.1975, 0.1887, 0.8561], ["O", 0.4017, 0.5082, 0.8609], ["O", 0.0224, 0.0256, 0.9628], ["Al", 0.1777, 0.1986, 0.8956], ["Al", 0.6693, 0.6682, 0.9394], ["Hf", 0.6604, 0.1366, 0.9297], ["O", 0.6607, 0.5022, 0.772], ["O", 0.3647, 0.8441, 0.7572], ["Al", 0.3684, 0.8974, 0.8454], ["Al", 0.9968, 0.4083, 0.7488], ["O", 0.4848, 0.9994, 0.6604], ["Al", 0.3122, 0.504, 0.9322], ["O", 0.5958, 0.7583, 0.76], ["Al", 0.1773, 0.0097, 0.9457], ["O", 0.6631, 0.2073, 0.706], ["O", 0.1766, 0.4919, 0.9021], ["O", 0.329, 0.6702, 0.6595], ["O", 0.2267, 0.724, 0.8282], ["O", 0.0082, 0.5064, 0.6605], ["O", 0.1528, 0.3454, 0.6614], ["O", 0.0241, 0.8313, 0.7067], ["O", 0.6826, 0.0537, 0.7561], ["O", 0.3313, 0.3475, 0.7556], ["Al", 0.8562, 0.5496, 0.7687], ["O", 0.323, 0.6285, 0.9603], ["O", 0.3642, 0.1767, 0.6598], ["O", 0.9896, 0.1392, 0.9076], ["O", 0.1512, 0.3257, 0.9611], ["O", 0.8306, 0.3262, 0.9143], ["O", 0.0191, 0.7742, 0.8651], ["Al", 0.528, 0.4927, 0.887], ["O", 0.1895, 0.98, 0.7589], ["Al", 0.484, 0.3241, 0.9399], ["Al", 0.0421, 0.685, 0.8332], ["O", 0.8856, 0.581, 0.8094], ["O", 0.2306, 0.4156, 0.8168], ["O", 0.0319, 0.6034, 0.7561], ["Al", 0.8694, 0.6897, 0.8889], ["O", 0.5233, 0.018, 0.9625], ["Al", 0.1861, 0.9996, 0.7166], ["O", 0.7498, 0.0512, 0.8158], ["O", 0.1854, 0.6723, 0.7045], ["O", 0.3472, 0.5101, 0.7016], ["Al", 0.6613, 0.2048, 0.7454], ["Al", 0.6925, 0.6905, 0.7759], ["O", 0.1984, 0.5122, 0.7555], ["Al", 0.1091, 0.9662, 0.8528], ["Al", 0.3604, 0.9947, 0.7746], ["Al", 0.5425, 0.869, 0.744], ["O", 0.0301, 0.5192, 0.8588], ["O", 0.9389, 0.9667, 0.8565], ["Al", 0.0213, 0.9011, 0.781], ["O", 0.4876, 0.3274, 0.8636], ["Al", 0.6761, 0.509, 0.6856], ["O", 0.6817, 0.8569, 0.8633], ["O", 0.5356, 0.5219, 0.6605], ["Al", 0.4937, 0.1698, 0.685], ["Al", 0.3462, 0.3495, 0.7132], ["O", 0.6855, 0.2973, 0.8226], ["Al", 0.0057, 0.6739, 0.6833], ["Al", 0.7881, 0.8974, 0.8294], ["Al", 0.2023, 0.3787, 0.7776], ["Al", 0.8356, 0.9561, 0.8909], ["Al", 0.9924, 0.1679, 0.9468], ["O", 0.5103, 0.6424, 0.9121], ["O", 0.6564, 0.3303, 0.9624], ["O", 0.6705, 0.8031, 0.9629], ["Hf", 0.6701, 0.4701, 0.8273], ["O", 0.6319, 0.486, 0.9202], ["O", 0.6784, 0.9745, 0.9105], ["O", 0.3479, 0.0024, 0.706], ["O", 0.0033, 0.2609, 0.7702], ["Hf", 0.9908, 0.1484, 0.6904], ["O", 0.8001, 0.6328, 0.9629], ["Al", 0.6293, 0.1154, 0.8263], ["O", 0.5486, 0.0642, 0.8628], ["O", 0.7112, 0.5777, 0.8668], ["O", 0.8131, 0.3618, 0.759], ["O", 0.9951, 0.3551, 0.709], ["O", 0.8471, 0.1947, 0.6621], ["O", 0.4831, 0.811, 0.7066], ["O", 0.1663, 0.8589, 0.9623], ["O", 0.6811, 0.6648, 0.7068], ["O", 0.1773, 0.0446, 0.9081], ["O", 0.9628, 0.4891, 0.963], ["O", 0.2922, 0.0017, 0.8595], ["Al", 0.4829, 0.3402, 0.7699], ["O", 0.6445, 0.8136, 0.6599], ["Al", 0.349, 0.8443, 0.684], ["O", 0.4866, 0.4809, 0.9634], ["Al", 0.213, 0.6783, 0.7449], ["O", 0.3341, 0.1708, 0.963], ["O", 0.1858, 0.1697, 0.7092], ["O", 0.456, 0.3591, 0.8086], ["O", 0.7117, 0.7139, 0.8144], ["O", 0.6743, 0.3436, 0.6601], ["Al", 0.817, 0.4858, 0.9418], ["Al", 0.8525, 0.8094, 0.7184], ["Al", 0.844, 0.0904, 0.7799], ["O", 0.8729, 0.7502, 0.7586], ["O", 0.8143, 0.7945, 0.9108], ["O", 0.8432, 0.513, 0.7026], ["O", 0.3376, 0.3522, 0.9143], ["O", 0.5039, 0.1878, 0.9147], ["O", 0.4485, 0.9961, 0.8094], ["Al", 0.5488, 0.8066, 0.8908], ["O", 0.8468, 0.6586, 0.6596], ["O", 0.5111, 0.3473, 0.7075], ["Al", 0.8312, 0.3452, 0.6854], ["O", 0.4943, 0.1794, 0.7622], ["Al", 0.9936, 0.4751, 0.8986], ["Al", 0.4508, 0.1517, 0.876], ["Al", 0.3376, 0.3469, 0.8384], ["O", 0.0932, 0.879, 0.8145], ["O", 0.9964, 0.0216, 0.6597], ["O", 0.929, 0.593, 0.911], ["O", 0.8832, 0.9876, 0.7195]]}, "definitions": "The barrier for holes is the channel's valence edge less the insulator's, and that for electrons is the insulator's conduction edge less the channel's. By our own rule, the glass's valence edge passes over one filled level for every 20 anions, which in oxides usually puts it 0.2 to 0.7 eV under the highest, and with nitrogen can put it further. Its conduction edge passes over up to as many empty levels that are spread over fewer than ten atoms.", "notes_on_the_results": {"known_limit": "Against 12 measured cases on GaN and SiC, ten of this method's conduction edges were within about 0.8 eV, as often high as low. MgO's was about 3 eV too low, and that of an oxide of Al and Ti 1.5 eV too high. So a change in the barrier for electrons between insulators was no better than predicting none. "}, "run_times": ["r²SCAN and HSE06 on the channel's crystal (8 atoms): 8 s on 16 vCPUs (Intel Xeon).", "melt, quench and vibrations of the glass with PET-MAD, 6 runs (120 atoms): 1,011 to 3,952 s each on 4 vCPUs (AMD EPYC, Intel Xeon).", "r²SCAN relaxation of the glass in the DFT code, 6 runs (120 atoms): 106 to 282 s each on 16 vCPUs (AMD EPYC, Intel Xeon).", "levels of the glass in the DFT code, once with HSE06 and twice with dielectric-dependent PBE0, 6 runs (120 atoms): 231 to 403 s each on 16 vCPUs (AMD EPYC, Intel Xeon).", "melt and quench of the insulator on the channel with PET-MAD, 10 runs (292 atoms): 926 to 2,354 s each on 16 vCPUs (AMD EPYC, Intel Xeon).", "r²SCAN relaxation of the stack in the DFT code, 10 runs (388 atoms): 175 to 316 s each on 16 vCPUs (AMD EPYC, Intel Xeon)."]}